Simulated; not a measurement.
{"reaction": "HfCl3Br → HfCl2Br + Cl", "what": "Loss of Cl from bromotrichlorohafnium as a radical, in the gas", "about": "Each species is calculated as one uncharged molecule in vacuum, in its lowest form found, whatever its form in a real solid, liquid or vapour. Molecules are chosen to fill series, and some have never been made.", "series": ["Loss of Cl from MCl3Br as a radical, in the gas", "Loss of X from HfBrX3 as a radical, in the gas", "Loss of Cl from HfCl3Z as a radical, in the gas"], "method": {"program": "The DFT code, in Gaussian basis sets, with all electrons and scalar relativity (X2C).", "structures": "Shapes, conformers and spins were searched with the learned potential OrbMol-v2. The lowest few of each spin were then relaxed in PBE0-D3(BJ), which also gave the harmonic vibrations. That used x2c-TZVPPall on C and H, and the energies' basis on other atoms.", "energies": "Single points on those structures, each with a search for lower electronic states, in x2c-TZVPPall (quadruple zeta from K on) with added diffuse functions, and with no counterpoise correction. Open shells are unrestricted, and so is a singlet where that lowers it. Each species has the spin that is lowest in ωB97M-V, which is the main method. ωB97M(2) is a double hybrid. Its second-order term can fail badly for a partly filled d shell, above all in the first row.", "CCSD(T)": "On restricted Hartree–Fock orbitals, in x2c-TZVPPall, plus MP2's change on going to x2c-QZVPPall with added diffuse functions. Hf to Hg instead have cc-pwCVTZ-PP and cc-pwCVQZ-PP, with core potentials. The valence is correlated, with any shells just under it, and the rest is frozen. It isn't extrapolated to a complete basis.", "thermal_terms": "An ideal gas at 1 bar, of rigid rotors with PBE0-D3(BJ)'s unscaled harmonic vibrations. The entropy of modes under about 100 cm⁻¹ is damped by Grimme's formula. Only one conformer counts, so entropies and free energies of floppy molecules are rough. All the methods share these terms, and the spin–orbit shift.", "charges_and_bond_orders": "Intrinsic charges and spin populations come from the DFT code's own form of intrinsic atomic orbitals, and bond orders are Wiberg–Mayer indices in similar orbitals.", "spin_orbit_coupling": "Its shift is that of self-consistent two-component PBE0, in a triple-zeta basis with spin–orbit core potentials on heavy atoms. A light degenerate radical has its first-order lowering instead, and a free F, Cl or Br atom has its hydride's shift plus that lowering (an atom's from the DFT code's built-in PBE atom)."}, "check_against_measurements": "This reaction counts as unchecked, as the check had too few cases like it. On 30 measured transition metals' bond enthalpies (nearly all to F, Cl or methyl, and none of them to Zr or Hf), ωB97M-V is off by a mean of 18 kJ/mol (4.8%), and passes the marks that were set beforehand.", "check_of_the_search": "Of 139 random reactions that were searched again, with 2.5 times the effort and other random starts, 0 of 263 species and 2 of 32 saddles came out over 4 kJ/mol lower. The largest fall in a barrier was 41 kJ/mol (13%). The reaction enthalpies moved by a mean of 0.1 kJ/mol (0.04%). That leaves out 1 whose repeat hadn't ended.", "products_less_reactants": {"enthalpy_at_298_K_kJ_per_mol": {"ωB97M-V": 502.7, "PBE0-D3(BJ)": 499.3, "r²SCAN-D4": 505.0, "ωB97M(2)": 502.4, "CCSD(T)": 500.9}, "agreement": "The 5 values agree on its sign. They span 6 kJ/mol, or 1% of ωB97M-V's.", "its_parts_kJ_per_mol": {"ωB97M-V electronic energy": 509.1, "spin–orbit shift": -4.4, "PBE0-D3(BJ) zero-point energy": -4.1, "heating to 298 K": 2.0}, "PBE0-D3(BJ)_entropy_at_298_K_J_per_mol_K": 142, "ωB97M-V_Gibbs_energy_at_1_bar_kJ_per_mol": {"298 K": 460, "500 K": 431, "700 K": 403}, "D3(BJ)_dispersion's_part_of_PBE0's_value_kJ_per_mol": 7.6}, "the_broken_bond_in_PBE0-D3(BJ)": {"ligand": "Cl", "distances_Å": {"Hf–Cl": 2.301}, "bond_order": 1.08, "relaxed_force_constant_N_per_m": 263, "ligand's_intrinsic_charge_e": -0.3, "ligand's_Bader_charge_e": -0.6, "electronic_energy_to_part_the_unrelaxed_fragments_kJ_per_mol": 531, "their_relaxation_afterwards_kJ_per_mol": {"the rest": -26, "the ligand": 0}}, "ceilings_on_the_rate": {"method": "A rough ceiling, as no path was searched: the equilibrium constant, times the rate at which the two products would rejoin if every collision of hard spheres 5 Å across did so, and at most kT/h. A barrier to rejoining, a change of spin or the need to line up makes the real rate lower, perhaps by powers of ten. It's the forward rate alone, in the high-pressure limit, so a small molecule at a reactor's pressure can be far slower, and a surface far faster. The rates aren't checked against measurements, and an error of 10 kJ/mol changes one 8-fold at 300 °C. The methods share their entropies, whose error can be tenfold too, and isn't in the spread.", "200 °C": {"log10_of_the_rate_per_s": {"ωB97M-V": -38.2, "PBE0-D3(BJ)": -37.8, "r²SCAN-D4": -38.5, "ωB97M(2)": -38.2, "CCSD(T)": -38.0}, "spread_across_methods_in_powers_of_ten": 0.6, "in_ωB97M-V": {"set_by": "the products' parting", "ΔH_kJ_per_mol": 503, "log10_of_the_prefactor_of_exp(−ΔH/RT)_per_s": 17.3}}, "300 °C": {"log10_of_the_rate_per_s": {"ωB97M-V": -28.6, "PBE0-D3(BJ)": -28.3, "r²SCAN-D4": -28.8, "ωB97M(2)": -28.5, "CCSD(T)": -28.4}, "spread_across_methods_in_powers_of_ten": 0.5, "in_ωB97M-V": {"set_by": "the products' parting", "ΔH_kJ_per_mol": 502, "log10_of_the_prefactor_of_exp(−ΔH/RT)_per_s": 17.2}}, "400 °C": {"log10_of_the_rate_per_s": {"ωB97M-V": -21.8, "PBE0-D3(BJ)": -21.5, "r²SCAN-D4": -22.0, "ωB97M(2)": -21.8, "CCSD(T)": -21.6}, "spread_across_methods_in_powers_of_ten": 0.4, "in_ωB97M-V": {"set_by": "the products' parting", "ΔH_kJ_per_mol": 502, "log10_of_the_prefactor_of_exp(−ΔH/RT)_per_s": 17.2}}}, "species": [{"species": "HfCl3Br", "name": "bromotrichlorohafnium", "formula": "BrCl3Hf", "spin": "singlet", "starts_relaxed": {"by the learned potential": 16, "by DFT, until clearly higher": 3}, "in_PBE0-D3(BJ)": {"bonds_to_the_centre": [{"ligand": "Cl", "count": 3, "distances_Å": {"Hf–Cl": 2.301}, "bond_order": 1.08, "relaxed_force_constant_N_per_m": 263, "ligand's_intrinsic_charge_e": -0.3}, {"ligand": "Br", "count": 1, "distances_Å": {"Hf–Br": 2.453}, "bond_order": 1.11, "relaxed_force_constant_N_per_m": 222, "ligand's_intrinsic_charge_e": -0.28}], "angles_degrees": {"Br–Hf–Cl": [110], "Cl–Hf–Cl": [109]}, "centre's_charge_e": {"intrinsic": 1.18, "Bader": 2.39}, "dipole_moment_D": 0.15, "highest_filled_level_eV": -9.2, "orbital_gap_eV": 7.06, "zero_point_energy_kJ_per_mol": 11.5, "entropy_at_298_K_J_per_mol_K": 389, "strongest_harmonic_infrared_bands_[cm⁻¹,km/mol]": [[102, 2], [266, 30], [394, 112], [396, 81]], "atoms_Å": "Hf 0.000 0.000 0.000; Cl 0.061 1.629 1.624; Cl -0.588 -2.009 0.957; Cl -1.562 0.573 -1.590; Br 2.208 -0.199 -1.049"}}, {"species": "HfCl2Br", "name": "bromodichlorohafnium", "formula": "BrCl2Hf", "spin": "doublet", "⟨S²⟩_in_ωB97M-V": 0.751, "starts_relaxed": {"by the learned potential": 16, "by DFT, until clearly higher": 5}, "in_PBE0-D3(BJ)": {"bonds_to_the_centre": [{"ligand": "Cl", "count": 2, "distances_Å": {"Hf–Cl": 2.305}, "bond_order": 1.07, "relaxed_force_constant_N_per_m": 252, "ligand's_intrinsic_charge_e": -0.33}, {"ligand": "Br", "count": 1, "distances_Å": {"Hf–Br": 2.456}, "bond_order": 1.09, "relaxed_force_constant_N_per_m": 213, "ligand's_intrinsic_charge_e": -0.31}], "angles_degrees": {"Br–Hf–Cl": [120], "Cl–Hf–Cl": [119]}, "centre's_charge_e": {"intrinsic": 0.97, "Bader": 1.9}, "centre's_intrinsic_spin_population": 1.05, "dipole_moment_D": 0.11, "highest_filled_level_eV": -6.11, "orbital_gap_eV": 3.64, "zero_point_energy_kJ_per_mol": 7.4, "entropy_at_298_K_J_per_mol_K": 366, "strongest_harmonic_infrared_bands_[cm⁻¹,km/mol]": [[258, 22], [380, 42], [392, 83]], "atoms_Å": "Hf 0.000 0.000 0.000; Cl -0.439 1.121 -1.965; Cl -1.653 -0.177 1.597; Br 2.211 -0.997 0.386"}}, {"species": "Cl", "name": "chlorine atom", "formula": "Cl", "smiles": "[Cl]", "spin": "doublet", "⟨S²⟩_in_ωB97M-V": 0.752}], "run_times": ["search over shapes, conformers and spins, with the learned potential OrbMol-v2, 2 runs (4 to 5 atoms): 14 to 17 s each on 4 vCPUs (AMD EPYC).", "PBE0-D3(BJ) relaxations and vibrations, in the DFT code, 3 runs (1 to 5 atoms): 5 to 1,367 s each on 4 vCPUs (AMD EPYC, Intel Xeon).", "single points in four functionals, with PBE0's charges and bond orders, in the DFT code, 3 runs (1 to 5 atoms): 7 to 226 s each on 4 vCPUs (AMD EPYC, Intel Xeon).", "PBE0 single points without and with spin–orbit coupling, in the DFT code, 3 runs (2 to 5 atoms): 3 to 81 s each on 4 vCPUs (AMD EPYC).", "CCSD(T) in a triple-zeta basis, and MP2 in a quadruple-zeta one, in the DFT code, 2 runs (4 to 5 atoms): 52 to 149 s each on 16 vCPUs (AMD EPYC).", "CCSD(T) in a triple-zeta basis, and MP2 in a quadruple-zeta one, in the DFT code (1 atoms): 4 s on 4 vCPUs (AMD EPYC).", "PBE0-D3(BJ) single points of the two unrelaxed fragments, in the DFT code (4 atoms): 21 s on 4 vCPUs (AMD EPYC)."]}